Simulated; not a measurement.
{"formula": "CaCu2Si", "space_group": "P6_3/mmc", "property": "plasma frequency and Fermi velocity", "method": {"name": "r²SCAN", "program": "The DFT code and BoltzTraP2 26.3.1", "known_error": "In our tests on 28 metals, its plasma frequencies missed the measured ones by 13% in the median and were mostly too high, most of all in the magnets Fe and FeSn, at 1.7 and 2.6 times the measured."}, "notes": ["BoltzTraP2 interpolated the bands from 14720 irreducible k-points. The sums over the Fermi surface are at 300 K, without spin–orbit coupling. The plasma frequency is Drude's, unscreened. All electrons are taken to have one mean free path λ, which isn't calculated. Correlations that make electrons heavier are left out."], "structure": {"cell": {"a": 4.067, "c": 9.906}, "sites": [["Ca", "2c", "1/3", "2/3", 0.25], ["Cu", "4f", "1/3", "2/3", 0.544], ["Si", "2a", 0, 0, 0]], "relaxed_in": "r²SCAN", "starting_structure": "a calculated one from the Alexandria database"}, "values": {"plasma_frequency_eV": 5.46, "rms_fermi_velocity_1e5_m_per_s": 8.0, "resistivity_times_mean_free_path_1e-16_ohm_m2": 14.1, "lowest_plasma_frequency_eV": 3.51, "highest_plasma_frequency_eV": 6.21, "resistivity_times_mean_free_path_along_best_axis_1e-16_ohm_m2": 11.5, "resistivity_times_mean_free_path_along_worst_axis_1e-16_ohm_m2": 25.9}, "ground_state": {"method": "r²SCAN", "program": "dft", "energy_above_hull_meV_per_atom": 0, "magnetic_order": "none"}, "notes_on_the_results": {"notes": ["The plasma frequency is 6.21 eV in the ab plane and 3.51 along c, with a root mean square of 5.46. On their own k-mesh, these sums have 0.32 states per eV and atom at the Fermi level.", "The resistivity times λ is 11.5 × 10⁻¹⁶ Ω m² in the ab plane and 25.9 along c, with a harmonic mean of 14.1."]}, "run_times": {"this_property": ["r²SCAN single point with band energies, 2 runs (8 atoms, 400 k-points): 23 s (bands at 57 k-points) and 29 s (bands at 120 k-points) on 4 vCPUs (AMD EPYC).", "r²SCAN single point with band energies, 25 runs (8 atoms, 400 k-points): from 10 s (bands at 336 k-points) to 35 s (bands at 1,309 k-points) on 16 vCPUs (AMD EPYC), summing to 9.1 min.", "BoltzTraP2, band interpolation and Boltzmann transport, 5 runs (8 atoms, 6 bands): from 12 s (57 irreducible k-points) to 46 s (1,920 irreducible k-points) on 4 vCPUs (AMD EPYC), summing to 1.7 min.", "BoltzTraP2, band interpolation and Boltzmann transport, 2 runs (8 atoms, 6 bands): 2.7 min (5,236 irreducible k-points) and 23 min (14,720 irreducible k-points) on 32 vCPUs (Intel Xeon).", "Together these used 16 vCPU-hours."]}}